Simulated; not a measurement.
{"formula": "KBaRhF6", "space_group": "F-43m", "property": "electric field gradients and quadrupole couplings", "method": {"name": "r²SCAN", "program": "dft", "known_error": "In our tests on 74 crystals, 83 quadrupole couplings of various elements lay typically 10% from the measured ones, and within 25% four times in five, though small ones can be far off."}, "notes": ["The gradients are for atoms at rest. Vzz is the tensor's principal value of largest size.", "The remaining notes are on the crystal's structure and ground state.", "In our tests on compounds of Rh, Ir, Pd, Pt or Au with oxygen or a halogen, the gap in r²SCAN was typically 30 to 50% narrower than HSE06's, which may itself be too wide."], "structure": {"cell": {"a": 8.145}, "sites": [["K", "4a", 0, 0, 0], ["Ba", "4b", 0.5, 0.5, 0.5], ["Rh", "4c", 0.25, 0.25, 0.25], ["F", "24g", 0.008, 0.25, 0.25]], "relaxed_in": "r²SCAN", "starting_structure": "a calculated one, made by putting other elements into a structure from the Materials Project or the Crystallography Open Database and relaxing it with the learned potential PET-OMat"}, "values": {"sites": {"K": {"Vzz_1e21_V_per_m2": 0.0}, "Ba": {"Vzz_1e21_V_per_m2": 0.0}, "Rh": {"Vzz_1e21_V_per_m2": 0.0}, "F": {"Vzz_1e21_V_per_m2": 12.7, "asymmetry": 0.18, "Vzz_axis": "along ⟨100⟩ (towards a neighbouring Rh)"}}}, "ground_state": {"method": "r²SCAN", "program": "dft", "energy_above_hull_meV_per_atom": 4, "magnetic_order": "none"}, "notes_on_the_results": {"notes": ["By Löwdin's projections, F's p orbital along the axis of Vzz holds 1.74 electrons, and the two across it 1.94 each on average. These counts move charge from anions to cations, so they compare only between sites with like neighbours, and to about 0.03 electron. In our tests such counts followed large changes of a gradient, but not always those of about 10%."]}, "run_times": {"this_property": ["r²SCAN single point with electric field gradients (9 atoms, 7×7×7 k-mesh): 13 s on 4 vCPUs (Intel Xeon).", "r²SCAN single point (9 atoms, 7×7×7 k-mesh): 12 s on 4 vCPUs (Intel Xeon).", "Together these used 1.7 vCPU-minutes."]}}